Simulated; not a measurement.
{"material": "amorphous SiO₂/largely crystalline HfO₂ with an oxide layer of 75% La and 25% Li", "family": "dipole layers between amorphous silica and largely crystalline hafnia", "design": {"dopant": "La", "codopant": "Li", "share": 25}, "added_cations_1e14_per_cm2": {"La": 5.44, "Li": 1.81}, "method": "Learned potentials made this structure. NEP89 quenched the two films, and PET-MAD relaxed them, and then, with every mass set to 25 u, melted the middle of the stack at 5000 K, held it at 3200 K for 4.5 ps, cooled it to 1400 K in 9 ps and then to 100 K, and relaxed it. r²SCAN at 500 eV (PAW, Γ point, dipole correction) then relaxed it for up to 12 steps, towards 0.12 eV/Å. Atoms tagged 0 stayed where the potentials put them, and those tagged 2 moved as one body. The undoped stacks' and crystalline oxides' values were calculated beforehand in the DFT code, with the same PAW files. A threshold shift is the vacuum step of a blank, which is the same stack with a layer of HfO₂, less this stack's.", "check_against_measurements": "This method missed its check: for six elements, differences between mean shifts were 0.32 V off, where 0.25 was allowed and predicting no change gives 0.44. That supports a large change's direction, and not its size. The other quantities are unchecked. No measured shift was compared for Li.", "limits": "There is no silicon channel, gate metal or fixed charge, and the layer was put at the interface by hand. The potentials have no explicit long-range electrostatics. PET-MAD's energies favour large dipoles more than r²SCAN's do, so it probably exaggerates differences between layers. The slab's free faces can set its gap. The melt's height is fixed by an assumed volume for each oxide, which the added thickness mostly repeats.", "note": "This is one small glass. Its step scatters from glass to glass by 0.6 to 1.2 V, depending on the layer, so only the mean of many is a prediction. A state's shares are as the DFT code divides it among the atoms, and another division would give other shares.", "zero_of_the_shifts": "The blank only adds HfO₂ to HfO₂, which should shift nothing, yet its vacuum step lies 0.26 ± 0.05 V from that of the stack with no layer, for an unknown cause. So the zero of these shifts is unsure by about that much, and those from the blank were mostly more negative than the measured ones.", "threshold_shift_of_all_cells_V": {"mean": -0.738, "standard_error": 0.068, "cells": 127, "mean_from_the_stack_with_no_layer": -0.471}, "r2SCAN": {"vacuum_step_hafnia_less_silica_eV": -1.787, "slab_gap_eV": 4.106, "highest_filled_state_shares": {"O": 0.95, "Si": 0.03, "Hf": 0.0, "La": 0.02, "Li": 0.0}, "lowest_empty_state_shares": {"O": 0.43, "Si": 0.0, "Hf": 0.52, "La": 0.05, "Li": 0.0}, "threshold_shift_V": 0.871, "largest_force_left_eV_per_angstrom": 0.082, "dopants": {"La": {"effective_coordination_number": 5.74, "oxygen_bond_angstrom": 2.424, "share_of_its_oxygens_on_Si": 0.3, "share_of_its_oxygens_on_Hf": 0.76}, "Li": {"effective_coordination_number": 3.44, "oxygen_bond_angstrom": 1.941, "share_of_its_oxygens_on_Si": 0.71, "share_of_its_oxygens_on_Hf": 0.57}}, "Si_O_Si_bridges": 42, "oxygens_on_one_Si": 12, "O_O_bonds": 0}, "structure_from_the_learned_potentials": {"cell_angstrom": [10.5, 10.5, 30.0], "elements": "O O O O O O O O O O Si O O Si O Si O Si Si Si O O Si O Si Si O O O O O O O O O Si Si Si Si O O O O Si Si Si Si O O O O O O Si O Si Si Si O Si Si O O O Si O O O O O O O O O Hf O O Hf O O O O Hf Hf O Hf Hf O O O O O O O Hf Hf Hf O O O Hf O O O O Hf O O O O O Hf Hf O O O O Hf O O O Hf Hf O O Hf Hf O O O Hf O Hf O O Hf Hf O Hf O Hf O O O O O O La O O Li La La O O O La La Li O O La", "tags": "111111010110011001101100110001111110100000001100101011010100010101000000212212122222111121121111122112211112221212222211212122112222211111212211111111111111111111", "positions_angstrom": [[5.316, 6.028, 15.885], [1.29, 8.084, 15.695], [0.179, 10.373, 11.335], [0.668, 2.327, 11.731], [9.816, 4.293, 10.925], [9.373, 1.802, 13.751], [4.453, 9.65, 7.261], [1.272, 0.838, 13.624], [8.537, 1.467, 6.812], [8.558, 6.889, 11.238], [0.252, 7.685, 14.496], [7.376, 3.233, 5.499], [0.946, 4.693, 7.501], [1.511, 5.055, 13.178], [5.726, 0.242, 11.125], [6.876, 3.673, 9.423], [5.668, 2.308, 7.024], [7.651, 8.282, 11.391], [0.793, 3.597, 10.779], [7.638, 4.477, 6.54], [7.375, 4.773, 10.468], [7.013, 2.122, 9.852], [7.037, 1.801, 6.284], [3.736, 7.984, 9.32], [0.328, 2.218, 13.306], [9.816, 10.057, 10.013], [4.227, 7.091, 6.913], [0.634, 2.072, 7.092], [2.06, 8.692, 7.394], [9.354, 7.711, 15.341], [0.527, 6.26, 13.727], [2.526, 9.401, 12.318], [8.402, 9.444, 10.525], [0.934, 3.671, 13.916], [5.426, 4.887, 13.565], [10.15, 5.696, 7.525], [4.422, 6.026, 12.902], [1.544, 3.213, 7.83], [5.978, 0.838, 9.671], [6.539, 0.26, 5.907], [0.088, 8.867, 9.227], [5.784, 6.479, 8.89], [7.687, 3.846, 8.038], [4.573, 2.698, 8.15], [5.26, 6.356, 17.463], [4.957, 7.142, 10.102], [0.469, 8.68, 7.645], [9.09, 5.178, 6.4], [6.093, 8.062, 10.849], [5.279, 3.87, 9.065], [6.757, 6.566, 17.95], [10.352, 9.984, 6.869], [1.647, 4.747, 11.575], [1.1, 9.988, 12.594], [9.738, 0.863, 8.999], [5.446, 4.544, 15.169], [5.798, 6.813, 7.282], [8.829, 5.49, 10.444], [4.536, 1.378, 9.106], [9.944, 0.983, 7.399], [3.575, 8.362, 7.731], [5.322, 9.85, 18.681], [6.461, 5.6, 6.453], [6.852, 3.941, 15.676], [6.073, 9.755, 7.124], [7.464, 8.746, 12.925], [9.519, 5.755, 9.018], [6.605, 8.215, 6.972], [3.15, 3.108, 7.489], [6.627, 10.364, 8.54], [1.504, 2.949, 9.418], [10.481, 7.232, 7.128], [4.84, 1.253, 22.683], [6.7, 1.014, 16.132], [1.338, 7.974, 24.073], [1.336, 9.228, 22.49], [4.184, 7.519, 17.782], [6.587, 5.39, 22.973], [3.502, 0.043, 20.697], [1.34, 6.503, 22.685], [6.586, 4.015, 24.443], [8.334, 9.23, 22.49], [10.088, 5.392, 22.973], [4.84, 2.723, 24.075], [3.856, 1.122, 17.558], [9.818, 0.873, 17.978], [1.314, 3.801, 20.278], [9.385, 6.561, 17.723], [8.337, 6.506, 22.683], [6.724, 8.794, 15.79], [3.316, 2.751, 19.693], [1.341, 3.977, 22.493], [8.277, 4.196, 18.49], [4.474, 5.164, 18.386], [3.386, 3.108, 17.486], [2.862, 6.476, 19.008], [4.779, 1.172, 19.542], [3.09, 1.575, 24.5], [3.087, 4.016, 24.451], [4.151, 10.143, 15.15], [8.156, 6.203, 19.404], [10.083, 1.577, 24.5], [3.09, 6.827, 24.501], [5.937, 2.419, 20.667], [6.515, 10.355, 20.875], [10.363, 8.306, 17.242], [9.243, 2.356, 16.69], [6.587, 9.267, 24.448], [8.338, 1.258, 22.674], [4.838, 6.505, 22.681], [0.149, 2.464, 19.286], [10.085, 0.14, 22.974], [4.983, 4.101, 20.268], [6.586, 6.824, 24.5], [10.088, 6.826, 24.499], [4.844, 9.23, 22.488], [4.835, 3.978, 22.492], [3.087, 0.141, 22.973], [6.691, 5.118, 20.693], [7.973, 1.343, 18.723], [1.337, 1.253, 22.69], [5.118, 8.796, 20.429], [4.839, 7.974, 24.073], [9.904, 0.038, 20.827], [3.088, 9.268, 24.442], [8.338, 2.724, 24.069], [5.474, 10.046, 16.599], [9.007, 9.431, 18.378], [8.338, 3.982, 22.487], [6.592, 1.574, 24.498], [8.337, 7.975, 24.074], [10.086, 4.018, 24.444], [6.59, 0.138, 22.972], [3.079, 5.141, 20.759], [1.077, 10.231, 18.104], [7.245, 2.682, 17.194], [8.331, 9.286, 20.313], [5.518, 2.899, 18.303], [1.338, 2.726, 24.077], [10.038, 10.277, 16.185], [3.089, 5.388, 22.978], [10.083, 9.268, 24.445], [9.342, 7.594, 20.284], [6.793, 7.784, 20.221], [1.79, 4.69, 18.473], [2.99, 5.557, 13.534], [1.655, 2.535, 16.72], [4.715, 9.647, 12.778], [4.864, 7.462, 13.426], [4.395, 6.122, 11.246], [7.798, 7.306, 16.514], [8.364, 2.815, 20.459], [1.431, 9.323, 20.145], [0.139, 8.947, 13.451], [4.202, 3.68, 15.755], [3.362, 7.794, 20.405], [2.059, 0.273, 15.983], [10.341, 4.275, 17.094], [6.504, 7.633, 14.28], [1.296, 7.554, 18.525], [10.153, 4.843, 20.709], [8.417, 10.316, 14.587]]}, "structure_after_r2SCAN": {"cell_angstrom": [10.5, 10.5, 30.0], "elements": "O O O O O O O O O O Si O O Si O Si O Si Si Si O O Si O Si Si O O O O O O O O O Si Si Si Si O O O O Si Si Si Si O O O O O O Si O Si Si Si O Si Si O O O Si O O O O O O O O O Hf O O Hf O O O O Hf Hf O Hf Hf O O O O O O O Hf Hf Hf O O O Hf O O O O Hf O O O O O Hf Hf O O O O Hf O O O Hf Hf O O Hf Hf O O O Hf O Hf O O Hf Hf O Hf O Hf O O O O O O La O O Li La La O O O La La Li O O La", "tags": "111111010110011001101100110001111110100000001100101011010100010101000000212212122222111121121111122112211112221212222211212122112222211111212211111111111111111111", "positions_angstrom": [[6.071, 5.91, 15.71], [1.877, 8.041, 15.475], [0.298, 10.365, 11.291], [0.654, 2.322, 11.711], [9.953, 4.407, 10.993], [9.591, 1.689, 13.818], [4.453, 9.65, 7.261], [1.523, 0.791, 13.494], [8.537, 1.467, 6.812], [8.596, 6.892, 11.22], [0.744, 7.63, 14.377], [7.376, 3.233, 5.499], [0.946, 4.693, 7.501], [1.826, 4.894, 13.152], [5.784, 0.24, 11.118], [6.876, 3.673, 9.423], [5.668, 2.308, 7.024], [7.712, 8.277, 11.367], [0.858, 3.597, 10.789], [7.638, 4.477, 6.54], [7.446, 4.729, 10.481], [7.009, 2.122, 9.842], [7.037, 1.801, 6.284], [3.736, 7.984, 9.32], [0.503, 2.133, 13.298], [9.858, 10.071, 10.014], [4.227, 7.091, 6.913], [0.634, 2.072, 7.092], [2.06, 8.692, 7.394], [9.905, 7.692, 15.293], [0.941, 6.169, 13.678], [2.784, 9.444, 12.115], [8.448, 9.472, 10.542], [1.181, 3.558, 13.926], [5.848, 4.788, 13.407], [10.15, 5.696, 7.525], [4.7, 5.873, 12.881], [1.544, 3.213, 7.83], [5.978, 0.838, 9.671], [6.539, 0.26, 5.907], [0.088, 8.867, 9.227], [5.784, 6.479, 8.89], [7.687, 3.846, 8.038], [4.573, 2.698, 8.15], [5.994, 6.247, 17.291], [4.978, 7.154, 10.096], [0.469, 8.68, 7.645], [9.09, 5.178, 6.4], [6.148, 8.068, 10.819], [5.279, 3.87, 9.065], [7.483, 6.449, 17.8], [10.352, 9.984, 6.869], [1.871, 4.622, 11.554], [1.348, 9.967, 12.44], [9.738, 0.863, 8.999], [6.073, 4.415, 14.99], [5.798, 6.813, 7.282], [8.878, 5.486, 10.457], [4.536, 1.378, 9.106], [9.944, 0.983, 7.399], [3.575, 8.362, 7.731], [6.042, 9.719, 18.593], [6.461, 5.6, 6.453], [7.472, 3.75, 15.438], [6.073, 9.755, 7.124], [7.548, 8.706, 12.911], [9.519, 5.755, 9.018], [6.605, 8.215, 6.972], [3.15, 3.108, 7.489], [6.627, 10.364, 8.54], [1.504, 2.949, 9.418], [10.481, 7.232, 7.128], [5.674, 1.098, 22.549], [7.321, 0.862, 16.101], [2.172, 7.82, 23.939], [2.17, 9.073, 22.356], [4.897, 7.4, 17.576], [7.421, 5.235, 22.838], [4.304, -0.081, 20.609], [2.174, 6.348, 22.551], [7.42, 3.86, 24.309], [9.168, 9.075, 22.356], [10.922, 5.237, 22.839], [5.674, 2.568, 23.94], [4.569, 1.006, 17.481], [10.508, 0.771, 17.848], [2.114, 3.653, 20.147], [10.158, 6.427, 17.576], [9.172, 6.351, 22.549], [7.234, 8.637, 15.77], [4.092, 2.63, 19.601], [2.175, 3.822, 22.359], [9.001, 4.101, 18.334], [5.236, 5.062, 18.232], [4.099, 2.999, 17.397], [3.621, 6.365, 18.861], [5.563, 1.062, 19.43], [3.924, 1.42, 24.366], [3.922, 3.861, 24.317], [4.691, 10.056, 15.084], [8.903, 6.083, 19.232], [10.917, 1.422, 24.366], [3.924, 6.672, 24.367], [6.729, 2.3, 20.526], [7.329, 10.212, 20.747], [11.078, 8.222, 17.141], [9.952, 2.284, 16.586], [7.421, 9.112, 24.314], [9.172, 1.103, 22.54], [5.672, 6.35, 22.547], [0.924, 2.327, 19.166], [10.92, -0.014, 22.84], [5.779, 3.988, 20.122], [7.421, 6.669, 24.366], [10.922, 6.671, 24.365], [5.678, 9.074, 22.354], [5.669, 3.823, 22.358], [3.922, -0.014, 22.839], [7.5, 4.975, 20.556], [8.682, 1.248, 18.582], [2.171, 1.098, 22.556], [5.914, 8.661, 20.317], [5.674, 7.819, 23.938], [10.718, -0.122, 20.688], [3.922, 9.112, 24.308], [9.172, 2.57, 23.935], [6.022, 9.941, 16.543], [9.707, 9.316, 18.249], [9.172, 3.827, 22.353], [7.426, 1.418, 24.363], [9.171, 7.82, 23.94], [10.92, 3.863, 24.31], [7.424, -0.017, 22.838], [3.886, 5.019, 20.626], [1.767, 10.08, 17.918], [7.945, 2.575, 17.016], [9.131, 9.128, 20.2], [6.257, 2.804, 18.184], [2.172, 2.571, 23.943], [10.663, 10.217, 16.065], [3.923, 5.233, 22.843], [10.917, 9.113, 24.311], [10.132, 7.443, 20.118], [7.574, 7.642, 20.081], [2.575, 4.547, 18.339], [3.346, 5.224, 13.532], [2.375, 2.446, 16.585], [4.96, 9.518, 12.752], [5.035, 7.304, 13.476], [4.513, 6.091, 11.243], [8.449, 7.206, 16.359], [9.147, 2.728, 20.298], [2.254, 9.247, 19.98], [0.495, 8.836, 13.298], [4.851, 3.592, 15.662], [4.162, 7.67, 20.242], [2.617, 0.259, 15.783], [11.084, 4.182, 16.936], [6.663, 7.485, 14.36], [2.069, 7.447, 18.373], [10.977, 4.698, 20.596], [8.872, 10.076, 14.542]]}, "run_times": ["melt and quench of 2 cells with the learned potential PET-MAD, 64 runs (162 atoms): 2,010 to 5,324 s each on 4 vCPUs (AMD EPYC, Intel Xeon).", "r²SCAN relaxation, 127 runs (162 atoms): 122 to 1,111 s each on 16 vCPUs (AMD EPYC, Intel Xeon).", "HSE06 single point, 4 runs (162 atoms): 418 to 564 s each on 16 vCPUs (AMD EPYC)."]}